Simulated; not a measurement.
{"formula": "Sr5In3", "space_group": "P6_3/mcm", "property": "orbital make-up of the electronic states", "method": {"name": "r²SCAN, with Löwdin's projections of the states", "program": "our DFT code", "known_error": "In our tests on 61 crystals, our DFT code and VASP agreed within 0.05 eV on a centre and 1 point on a share nine times in ten, but another choice of orbitals often changes a share by 10 to 60% of itself, and typically moves a centre by 0.1 eV, or by 0.3 for an early metal's d and 0.7 for a metal's p."}, "notes": ["Our DFT code projects the states on free atoms' orbitals, made orthogonal by Löwdin's method, and our own script averages over energy, so counts and shares are approximate."], "caution": "Some of these results are doubtful; see the notes after them.", "values": {"filled_shells": null, "shares_at_the_fermi_level_percent": null}, "structure": {"cell": {"a": 10.217, "c": 7.017}, "sites": [["Sr", "4d", "1/3", "2/3", 0], ["Sr", "6g", 0.2685, 0, 0.25], ["In", "6g", 0.6075, 0, 0.25]], "relaxed_in": "r²SCAN", "starting_structure": "a calculated one from the Alexandria database"}, "ground_state": {"method": "r²SCAN", "program": "our DFT code", "energy_above_hull_meV_per_atom": 45, "magnetic_order": "antiferromagnetic"}, "notes_on_the_results": {"notes": ["A run for this analysis departs from the ground state's: a moment differs by 0.20 μB. So one of the two isn't converged, or they are in different states. For that reason its figures, which follow, don't count as the crystal's values. Filled states per atom, of the shells that this analysis covers, with their centre, and in brackets their mean energies around the 10% and the 90% mark: In 5s, 1.7 electrons at −5.09 eV (−5.75 to −3.22); In 5p, 3.2 electrons at −0.93 eV (−2.03 to −0.21). Energies are from the Fermi level, and states are counted down to −17 eV. A shell may have gaps between its marks, and a little weight in a distant band can pull either one far out.", "A run for this analysis departs from the ground state's: a moment differs by 0.20 μB. So one of the two isn't converged, or they are in different states. For that reason its figures, which follow, don't count as the crystal's values. States at the Fermi level, per eV and per atom of each element: Sr 4d 0.373, In 5s 0.021 and In 5p 0.750. So the states there are 41% Sr 4d, 1% In 5s, 50% In 5p and 8% in other orbitals. The d shell of Sr is wide enough to take in part of its neighbours' states, so its share can be too high. All the states, of both spins, per eV and atom: 0.566 at the Fermi level. Below it they average 0.804 over 0.3 eV and 0.756 over 1.5 eV, and above it 0.857 and 0.746. Within 1.5 eV of the Fermi level, and averaged over about 0.1 eV, that density is highest (1.32) at −0.35 eV, and stays above half of that from −0.88 to −0.03 eV. It is lowest (0.36) at +1.05 eV.", "The remaining notes are on the crystal's structure and ground state.", "Another structure of this formula, a measured one (COD 7222696) in space group I4/mcm, lies 34 meV per atom below the crystal.", "Only some starts reach its moments, and DFT often gives such a metal moments that the real one lacks, so this one's may not be real.", "In its magnetic order, a distortion strains the crystal by up to 0.2% and shifts atoms by up to 0.01 Å, which is averaged out in the structure that is given."]}, "run_times": {"this_property": ["Our DFT code, r²SCAN single point with density of states, 8 runs (32 atoms, 280-point k-mesh for the density of states, spin-polarised): from 8.3 min (60 k-points) to 32 min (144 k-points) on 16 vCPUs, summing to 2.5 h.", "Of these, the runs added for the analysis of the shells (methods run: r²SCAN) used 18 vCPU-hours.", "Of these, the runs added for the analysis of the Fermi level (methods run: r²SCAN) used 23 vCPU-hours.", "A calculation may also rest on runs that weren't added for it."]}}